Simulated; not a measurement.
{"material": "amorphous La₇₆Ti₂₄ oxide", "family": "amorphous high-κ oxides", "design": {"base": "La", "second": "Ti", "second_percent": 24, "third": null, "third_percent": 0, "fourth": null, "fourth_percent": 0, "nitrogen": 0}, "nominal_atomic_percent": {"La": 29.01, "O": 61.83, "Ti": 9.16}, "method": "One cell of this glass, which learned potentials quenched from the melt and DFT then relaxed. One cell's values scatter about the glass's. Springs kept the hot anions from pairing. So fast a quench leaves more disorder than a real glass has, and the composition may really crystallise or unmix. VASP then calculated the cells in r²SCAN+rVV10 at one k-point, without spin. A cell counts as relaxed if no force is over 0.15 eV/Å. A learned potential proposes how the ions follow a strain or a field, and directions in which it slides are pinned. That can leave one cell's modulus a fifth too high. The moduli are Voigt's averages, an upper bound. Neighbours are counted within 1.32 times the cation's usual distance to its three nearest anions, and their means are over the cations. The mean bond length averages each kind of bond's median. The formation energy is from the elements' crystals and molecules, whose runs had their own cutoff and k-meshes, with no correction. The electrons' responses are plain r²SCAN's. The spectrum is of independent electrons on a finer mesh, with the empty bands raised by HSE06's shift. Tauc's line is fitted where α is 30,000 to 200,000 per cm, and no gap is given where it ends well below the cells' lowest transitions. The index is at 633 nm, from ε∞ in a finite field, with that spectrum's dispersion.", "check_against_measurements": {"summary": "Against measurements on dense films and bulk glasses of oxides and oxynitrides, this method's mean error, and its root-mean-square error in a change, were: density 1% low and 5% (45 cases); Young's modulus 18% low and 21% (29 cases); index 1% high and 3% (34 cases); dielectric constant κ 3% low and 37% (76 cases); Tauc gap 13% low and 23% (31 cases, and 1 with no value). Over amorphous materials of all sorts, they were 1% high and 2% for 50 bond lengths, and 1% high and 13% for 53 coordination numbers. No formation energy or thermal conductivity was compared.", "properties": {"density": {"bar": "met", "least_change_taken_as_resolved": "12%"}, "Young's modulus": {"bar": "missed, with an error in a change of 21% (23% among films), against a bar of 11% and 64% for predicting no change", "least_change_taken_as_resolved": "26%"}, "refractive index": {"bar": "missed, with an error in a change of 4.1% among films, against a bar of 3.5% and 19% for predicting no change", "least_change_taken_as_resolved": "7%"}, "dielectric constant κ": {"bar": "missed, with an error in a change of 37% (45% among films), against a bar of 15% and 90% for predicting no change", "least_change_taken_as_resolved": "57%"}, "Tauc gap": {"bar": "missed, with an error in a change of 23%, against a bar of 9% and 39% for predicting no change", "least_change_taken_as_resolved": "26%"}, "mean bond length": {"bar": "missed, with an error in a change of 2.7% among films, against a bar of 2% and 22% for predicting no change", "least_change_taken_as_resolved": "4%"}, "mean coordination number": {"bar": "missed, with an error in a change of 13% (15% among films), against a bar of 10% and 69% for predicting no change", "least_change_taken_as_resolved": "17%"}}}, "known_limit": "In the comparison with measurements, five of nine films with much La or Zr had a calculated κ of 1.6 to 1.8 times the measured one, though two of LaLuO₃ had a third too little. So a rise in κ that comes from adding either may not be real.", "atoms_in_the_cell": {"La": 30, "O": 63, "Ti": 9}, "density_g_per_cm3": 5.723, "youngs_modulus_gpa": 93.104, "mean_coordination": 6.205, "mean_bond_length_angstrom": 2.369, "formation_energy_ev_per_atom": -3.677, "static_dielectric_constant": 21.089, "refractive_index": 2.075, "tauc_gap_ev": 4.889, "bulk_modulus_gpa": 89.53, "shear_modulus_gpa": 35.089, "electronic_dielectric_constant": 4.158, "hse06_gap_between_levels_at_gamma_ev": 4.644, "failures": [], "structure_from_the_learned_potential": {"cubic_cell_side_angstrom": 11.772, "positions_angstrom": {"La": [[9.872, 11.516, 8.853], [0.25, 3.192, 5.73], [11.506, 10.675, 5.561], [3.249, 9.444, 4.589], [0.576, 7.041, 6.471], [3.962, 1.339, 10.539], [8.562, 1.987, 5.329], [7.013, 8.656, 10.497], [1.747, 5.342, 9.589], [6.161, 10.925, 7.431], [9.224, 5.644, 11.598], [9.992, 4.777, 8.162], [5.561, 7.036, 1.863], [5.788, 3.104, 2.145], [0.95, 11.006, 0.519], [3.12, 5.395, 4.439], [2.519, 1.695, 3.243], [8.184, 1.335, 11.763], [5.126, 10.906, 1.336], [9.845, 7.364, 3.827], [3.246, 8.933, 10.307], [5.794, 5.231, 10.202], [6.684, 5.126, 5.119], [8.234, 10.979, 3.239], [8.648, 7.992, 7.435], [4.701, 7.359, 7.434], [0.229, 4.876, 2.348], [11.327, 8.441, 9.856], [0.004, 2.73, 11.13], [4.187, 2.686, 6.781]], "O": [[5.027, 2.378, 4.353], [3.12, 7.392, 2.684], [6.377, 0.68, 2.71], [10.435, 3.676, 0.85], [7.984, 9.956, 8.725], [4.59, 4.835, 0.538], [9.144, 1.513, 2.154], [4.989, 9.469, 8.888], [1.676, 9.794, 2.563], [10.708, 11.184, 1.923], [3.895, 6.41, 9.562], [11.587, 8.546, 4.912], [3.26, 11.126, 11.711], [4.613, 5.077, 6.303], [9.869, 0.239, 4.468], [5.972, 0.805, 11.543], [6.656, 6.999, 8.923], [8.261, 9.211, 5.118], [3.985, 11.546, 3.54], [2.873, 1.133, 8.329], [5.41, 2.853, 9.08], [0.088, 7.205, 2.287], [9.9, 6.368, 6.249], [1.511, 10.576, 9.541], [0.547, 0.912, 4.194], [0.06, 0.424, 7.541], [8.026, 10.605, 0.531], [2.494, 3.027, 5.272], [5.233, 5.131, 3.316], [0.707, 5.297, 4.657], [9.959, 2.846, 6.829], [7.017, 6.49, 11.761], [1.995, 10.514, 6.464], [0.594, 1.52, 1.558], [10.679, 9.435, 7.772], [4.696, 0.504, 6.204], [1.38, 7.487, 8.831], [7.776, 3.504, 3.695], [9.284, 9.044, 2.41], [2.855, 7.414, 5.764], [7.996, 3.949, 9.536], [7.782, 3.569, 0.934], [7.068, 0.075, 5.236], [10.74, 10.409, 11.062], [10.097, 1.397, 10.427], [2.45, 3.978, 2.517], [1.411, 8.583, 0.107], [9.654, 6.882, 9.234], [5.109, 8.79, 0.142], [9.446, 8.139, 11.608], [2.532, 3.189, 10.713], [1.519, 5.081, 0.321], [7.225, 7.032, 3.653], [10.61, 2.999, 3.597], [9.501, 5.408, 2.401], [6.904, 3.202, 6.744], [7.714, 1.006, 8.427], [6.688, 7.192, 6.17], [5.79, 9.222, 3.184], [11.159, 4.699, 10.169], [5.259, 9.289, 5.86], [0.608, 4.773, 7.552], [3.746, 2.205, 1.118]], "Ti": [[1.706, 11.534, 7.994], [5.413, 0.612, 4.457], [1.594, 8.111, 1.901], [2.994, 3.98, 0.681], [6.663, 8.472, 4.726], [9.6, 9.715, 0.725], [9.108, 3.56, 2.355], [10.962, 1.049, 2.833], [7.132, 2.718, 8.477]]}}, "structure_relaxed_by_dft": {"cubic_cell_side_angstrom": 11.76, "positions_angstrom": {"La": [[9.947, 0.461, 8.146], [0.321, 3.118, 5.946], [11.632, 10.628, 5.272], [3.41, 9.664, 4.684], [0.647, 7.006, 6.508], [3.932, 1.337, 10.589], [8.547, 2.104, 5.332], [6.918, 8.575, 10.243], [1.541, 5.544, 9.733], [5.925, 11.007, 7.494], [9.085, 5.46, 11.649], [9.788, 4.948, 8.053], [5.439, 6.95, 1.794], [5.809, 3.135, 2.067], [1.043, 10.885, 0.967], [3.181, 5.375, 4.487], [2.678, 1.759, 3.346], [8.219, 1.099, 11.618], [5.246, 10.801, 1.271], [9.629, 7.205, 3.747], [3.201, 8.948, 10.355], [5.636, 5.201, 10.163], [6.823, 5.173, 5.157], [8.547, 11.045, 3.342], [8.865, 8.338, 6.999], [4.705, 7.333, 7.407], [0.199, 4.817, 2.468], [11.374, 8.956, 9.547], [11.728, 2.753, 11.027], [4.337, 2.626, 6.713]], "O": [[5.091, 2.327, 4.257], [3.047, 7.079, 2.596], [6.589, 0.48, 2.68], [10.515, 3.494, 0.942], [7.791, 9.857, 8.391], [4.494, 4.827, 0.549], [9.289, 1.394, 2.223], [4.941, 9.373, 8.887], [1.603, 9.579, 2.944], [10.995, 11.245, 2.849], [3.79, 6.419, 9.557], [10.932, 8.377, 5.34], [3.23, 11.104, 0.015], [4.678, 5.037, 6.347], [9.785, 0.197, 5.333], [5.955, 0.903, 11.569], [6.676, 6.816, 8.838], [8.163, 9.228, 4.828], [4.033, 11.563, 3.226], [3.463, 0.713, 8.301], [5.353, 2.915, 9.087], [0.014, 7.119, 2.449], [9.101, 5.88, 5.903], [1.48, 10.672, 9.47], [0.646, 1.172, 4.329], [0.561, 0.988, 7.512], [7.918, 10.453, 0.345], [2.579, 3.082, 5.398], [5.263, 5.075, 3.312], [0.722, 5.276, 4.797], [9.904, 2.723, 7.118], [6.931, 6.367, 11.74], [1.943, 10.432, 6.475], [0.681, 1.508, 1.581], [10.713, 10.105, 7.645], [4.419, 0.285, 5.808], [1.427, 7.705, 8.927], [7.735, 3.454, 3.586], [9.362, 9.012, 2.258], [2.884, 7.466, 5.738], [7.946, 4.028, 9.572], [7.844, 3.361, 0.867], [7.03, 0.22, 5.334], [10.84, 10.302, 11.619], [10.17, 1.277, 10.298], [2.422, 3.972, 2.569], [1.513, 8.566, 0.33], [10.44, 7.21, 8.223], [5.096, 8.718, 0.079], [9.326, 7.992, 11.122], [2.478, 3.224, 10.68], [1.373, 5.012, 0.375], [7.164, 7.046, 3.526], [10.547, 3.017, 3.752], [9.436, 5.297, 2.295], [6.898, 3.121, 6.79], [7.588, 1.038, 8.774], [6.641, 7.274, 6.064], [5.441, 9.075, 3.208], [10.872, 4.775, 10.197], [5.315, 9.356, 5.92], [0.515, 4.839, 7.666], [3.708, 2.251, 1.138]], "Ti": [[1.885, 11.569, 7.932], [5.507, 0.564, 4.316], [1.564, 7.959, 2.067], [2.915, 3.955, 0.704], [6.549, 8.458, 4.621], [9.415, 9.397, 0.514], [9.091, 3.405, 2.312], [11.172, 1.292, 2.898], [7.094, 2.755, 8.575]]}}, "run_times": ["melt and quench on the learned potential PET-MAD-S 1.6 (with VASP's single points, to correct its pressure), 6 runs (97 to 102 atoms): 7,246 to 12,924 s each on 4 vCPUs (AMD EPYC).", "r²SCAN+rVV10 relaxation in VASP, 6 runs (97 to 102 atoms): 504 to 4,913 s each on 16 vCPUs (AMD EPYC).", "r²SCAN response to a field in VASP, 4 runs (97 to 102 atoms): 2,452 to 7,219 s each on 16 vCPUs (AMD EPYC).", "r²SCAN+rVV10 force constants in VASP, 4 runs (97 to 102 atoms): 819 to 2,397 s each on 16 vCPUs (AMD EPYC, Intel Xeon).", "r²SCAN+rVV10 elastic constants in VASP, 6 runs (97 to 102 atoms): 1,994 to 6,605 s each on 16 vCPUs (AMD EPYC, Intel Xeon).", "HSE06 levels in VASP, 4 runs (97 to 102 atoms): 368 to 480 s each on 16 vCPUs (AMD EPYC, Intel Xeon).", "r²SCAN optical spectrum in VASP, 4 runs (97 to 102 atoms): 1,121 to 1,966 s each on 16 vCPUs (AMD EPYC)."]}